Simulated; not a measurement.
{"formula": "ScGa2", "space_group": "I4_1/amd", "property": "plasma frequency and Fermi velocity", "method": {"name": "r²SCAN", "program": "The DFT code and BoltzTraP2 26.3.1", "known_error": "In our tests on 28 metals, its plasma frequencies missed the measured ones by 13% in the median and were mostly too high, most of all in the magnets Fe and FeSn, at 1.7 and 2.6 times the measured."}, "notes": ["BoltzTraP2 interpolated the bands from 1872 irreducible k-points. The sums over the Fermi surface are at 300 K, without spin–orbit coupling. The plasma frequency is Drude's, unscreened. All electrons are taken to have one mean free path λ, which isn't calculated. Correlations that make electrons heavier are left out."], "structure": {"origin_choice": 2, "cell": {"a": 4.079, "c": 25.552}, "sites": [["Sc", "8e", 0, 0.25, 0.299], ["Ga", "8e", 0, 0.25, 0.1236], ["Ga", "8e", 0, 0.25, 0.7861]], "relaxed_in": "r²SCAN", "starting_structure": "a calculated one from the Alexandria database"}, "values": {"plasma_frequency_eV": 3.63, "rms_fermi_velocity_1e5_m_per_s": 4.1, "resistivity_times_mean_free_path_1e-16_ohm_m2": 17.0, "lowest_plasma_frequency_eV": 2.79, "highest_plasma_frequency_eV": 3.99, "resistivity_times_mean_free_path_along_best_axis_1e-16_ohm_m2": 14.2, "resistivity_times_mean_free_path_along_worst_axis_1e-16_ohm_m2": 27.8}, "ground_state": {"method": "r²SCAN", "program": "dft", "energy_above_hull_meV_per_atom": 60, "magnetic_order": "none"}, "notes_on_the_results": {"notes": ["The plasma frequency is 3.99 eV in the ab plane and 2.79 along c, with a root mean square of 3.63. On their own k-mesh, these sums have 0.53 states per eV and atom at the Fermi level.", "The resistivity times λ is 14.2 × 10⁻¹⁶ Ω m² in the ab plane and 27.8 along c, with a harmonic mean of 17.0.", "The remaining notes are on the crystal's structure and ground state.", "The crystal lies 60 meV per atom above another structure of this formula, a measured one (COD 1523235) in space group Imma."]}, "run_times": {"this_property": ["r²SCAN single point with band energies (12 atoms, 200 k-points, bands at 51 k-points): 17 s on 4 vCPUs (Intel Xeon).", "r²SCAN single point with band energies, 8 runs (12 atoms, 200 k-points): from 6 s (bands at 106 k-points) to 57 s (bands at 1,872 k-points) on 16 vCPUs (Intel Xeon), summing to 3.9 min.", "BoltzTraP2, band interpolation and Boltzmann transport, 5 runs (12 atoms, 8 bands): from 3 s (51 irreducible k-points) to 23 s (1,872 irreducible k-points) on 4 vCPUs (AMD EPYC), summing to 38 s.", "Together these used 66 vCPU-minutes."]}}